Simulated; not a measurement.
{"formula": "LiZnN", "space_group": "F-43m", "property": "the gap in a hybrid that is tuned to an exact condition in this crystal", "method": {"name": "an optimally tuned hybrid, starting from the crystal as relaxed in r²SCAN", "program": "Our DFT code; Quantum ESPRESSO 7.5 and the patched development version 8.0dev_s227 for the tuning; Wannier90 4.0.3", "run_in": "an optimally tuned hybrid with spin–orbit coupling", "in_general": "It is a PBE-based variant of Wing et al.'s hybrid (arXiv:2012.03278). Exact exchange has a share 1/ε∞ at long range. At short range it is tuned until removing an electron from a valence Wannier function costs its level's depth. Elements beyond Ni bring spin–orbit coupling. On 16 simple solids' measured cells, ours missed measured gaps by 0.13 eV on average, 0.4 at worst, allowing for omitted zero-point motion. Quantum ESPRESSO gives the energies, Wannier90 the function, pydefect the images' term and our DFT code the bands. Our own scripts find the share and the function's level and spread, and take spin–orbit coupling and off-mesh edges from a simpler hybrid.", "caveats": ["With r²SCAN's permittivity in place of a hybrid's, this version's gaps lay 0.1 eV under the published method's on average in 16 solids, and 0.3 eV under at most."]}, "notes": ["The crystal as relaxed in r²SCAN was calculated, with no atom moved, in a hybrid based on PBE whose share of exact exchange changes smoothly with the distance between electrons, from one value to another, and is half-way at 1.3 Å. That distance, set by a range parameter of 0.2 per bohr, is held fixed. Quantum ESPRESSO and Wannier90 tuned the share, and our DFT code gave the bands."], "structure": {"cell": {"a": 4.863}, "sites": [["Li", "4a", 0, 0, 0], ["Zn", "4b", 0.5, 0.5, 0.5], ["N", "4c", 0.25, 0.25, 0.25]], "relaxed_in": "r²SCAN", "starting_structure": "a measured one from the Crystallography Open Database"}, "values": {"band_gap_by_the_optimally_tuned_hybrid_in_eV": 1.97, "excess_of_the_least_direct_gap_over_the_band_gap_by_the_optimally_tuned_hybrid_in_eV": 0, "tuned_share_of_exact_exchange_at_short_range_in_%": 19.7, "spread_of_the_Wannier_function_that_it's_tuned_on_in_Å²": 1.54}, "notes_on_the_results": {"notes": ["At long range the share is 15.5%, the inverse of the electronic permittivity, which by perturbation theory in r²SCAN is 6.44.", "The share at short range was tuned on a Wannier function of the topmost isolated valence bands (8 per formula unit). Of the functions nearest to N, which make up 88% of the levels near the valence top, it had the highest mean level in a first trial. Its centre is at N, and its spread is 1.54 Å².", "In exact theory, taking an electron out of the highest filled level costs just that level's depth. A solid's bands are too spread out to show whether a hybrid obeys this, so it is asked of the function. In a cell of 48 atoms, with 0.42 eV added for the hole's periodic images, taking the electron out cost 0.01 eV less than the depth at a share of 20%, and 0.19 eV less than the depth at a share of 26%. A straight line through those gives the tuned share, 19.7%. An error of a tenth in the images' term would move that by 1.4 points.", "Band gap in the tuned hybrid, with spin–orbit coupling: 1.97 eV, direct, at Γ. Without the coupling the band gap is the same."]}, "run_times": {"this_calculation": ["Our DFT code, r²SCAN DFPT permittivity and Born charges with their ground state (3 atoms, 9×9×9 k-mesh, 14×14×14 k-mesh for the density and further k-points of its own for the field's response): 11 s on 4 vCPUs (AMD EPYC).", "pydefect, image-charge correction: 2 s on 4 vCPUs (Intel Xeon).", "Our DFT code, PBE-based global hybrid single point (3 atoms, 8×8×8 k-mesh): 15 s on 16 vCPUs (Intel Xeon).", "Our DFT code, range-separated hybrid single point (3 atoms, 8×8×8 k-mesh): 5 s on 16 vCPUs (Intel Xeon).", "Our DFT code, r²SCAN+SOC single point with band energies (3 atoms, 6×6×6 k-mesh, with a search for the band edges over many further k-points): 3 s on 4 vCPUs (AMD EPYC).", "Our DFT code, PBE-based global hybrid+SOC single point (3 atoms, 8×8×8 k-mesh): 31 s on 16 vCPUs (AMD EPYC)."]}}